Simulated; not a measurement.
{"formula": "Sc2NiSi", "space_group": "P2_1/m", "property": "plasma frequency and Fermi velocity", "method": {"name": "r²SCAN", "program": "The DFT code and BoltzTraP2 26.3.1", "known_error": "In our tests on 28 metals, its plasma frequencies missed the measured ones by 13% in the median and were mostly too high, most of all in the magnets Fe and FeSn, at 1.7 and 2.6 times the measured."}, "notes": ["BoltzTraP2 interpolated the bands from 8432 irreducible k-points. The sums over the Fermi surface are at 300 K, without spin–orbit coupling. The plasma frequency is Drude's, unscreened. All electrons are taken to have one mean free path λ, which isn't calculated. Correlations that make electrons heavier are left out."], "values": {"plasma_frequency_eV": 1.88, "rms_fermi_velocity_1e5_m_per_s": 3.65, "resistivity_times_mean_free_path_1e-16_ohm_m2": 54.8, "lowest_plasma_frequency_eV": 0.84, "highest_plasma_frequency_eV": 2.79, "resistivity_times_mean_free_path_along_best_axis_1e-16_ohm_m2": 27.7, "resistivity_times_mean_free_path_along_worst_axis_1e-16_ohm_m2": 192}, "structure": {"cell": {"a": 5.376, "b": 3.959, "c": 7.006, "beta": 110.23}, "sites": [["Sc", "2e", 0.2094, 0.25, 0.4419], ["Sc", "2e", 0.2235, 0.25, 0.9134], ["Ni", "2e", 0.6183, 0.25, 0.285], ["Si", "2e", 0.6605, 0.25, 0.7863]], "relaxed_in": "r²SCAN", "starting_structure": "a calculated one from the Alexandria database"}, "ground_state": {"method": "r²SCAN", "program": "dft", "energy_above_hull_meV_per_atom": 33, "magnetic_order": "none"}, "notes_on_the_results": {"notes": ["The plasma frequency is 2.79 eV along c, 1.44 along b and 0.84 normal to the bc plane, with a root mean square of 1.88. On their own k-mesh, these sums have 0.18 states per eV and atom at the Fermi level.", "The resistivity times λ is 27.7 × 10⁻¹⁶ Ω m² along c, 74.3 along b and 192 normal to the bc plane, with a harmonic mean of 54.8."]}, "run_times": {"this_property": ["r²SCAN single point with band energies, 14 runs (8 atoms, 324 k-points): from 7 s (bands at 410 k-points) to 24 s (bands at 1,488 k-points) on 16 vCPUs (AMD EPYC), summing to 4.0 min.", "BoltzTraP2, band interpolation and Boltzmann transport, 4 runs (8 atoms, 7 bands): from 3 s (158 irreducible k-points) to 54 s (2,976 irreducible k-points) on 4 vCPUs (AMD EPYC), summing to 67 s.", "BoltzTraP2, band interpolation and Boltzmann transport (8 atoms, 7 bands, 8,432 irreducible k-points): 3.0 min on 32 vCPUs (AMD EPYC).", "Together these used 2.7 vCPU-hours."]}}